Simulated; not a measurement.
{"formula": "MnRh3", "space_group": "Pm-3m", "property": "plasma frequency and Fermi velocity", "method": {"name": "r²SCAN", "program": "The DFT code and BoltzTraP2 26.3.1", "known_error": "In our tests on 28 metals, its plasma frequencies missed the measured ones by 13% in the median and were mostly too high, most of all in the magnets Fe and FeSn, at 1.7 and 2.6 times the measured."}, "notes": ["BoltzTraP2 interpolated the bands from 450 irreducible k-points. The sums over the Fermi surface are at 300 K, without spin–orbit coupling, averaged over magnetic domains. The plasma frequency is Drude's, unscreened. All electrons are taken to have one mean free path λ, which isn't calculated. Correlations that make electrons heavier are left out.", "These are the figures of the magnetic order that is given, and can change much with that order.", "The remaining notes are on the crystal's structure and ground state.", "r²SCAN can give a metal moments that are too large, or that the real one lacks, and can choose the wrong order."], "caution": "The crystal's structure or ground state is in some doubt; see the notes after the results.", "values": {"plasma_frequency_eV": 5.02, "rms_fermi_velocity_1e5_m_per_s": 3.64, "resistivity_times_mean_free_path_1e-16_ohm_m2": 7.74}, "structure": {"cell": {"a": 3.8}, "sites": [["Mn", "1a", 0, 0, 0], ["Rh", "3c", 0, 0.5, 0.5]], "relaxed_in": "r²SCAN", "starting_structure": "a calculated one, made by putting other elements into a structure from the Materials Project or the Crystallography Open Database and relaxing it with the learned potential PET-OMat"}, "ground_state": {"method": "r²SCAN", "program": "dft", "energy_above_hull_meV_per_atom": 6, "magnetic_order": "antiferromagnetic"}, "notes_on_the_results": {"notes": ["On their own k-mesh, these sums have 0.99 states per eV and atom at the Fermi level.", "The remaining notes are on the crystal's structure and ground state.", "In its magnetic order, a distortion strains the crystal by up to 0.6%, which is averaged out in the structure that is given."]}, "run_times": {"this_property": ["r²SCAN single point with band energies, 5 runs (8 atoms, 810 k-points, spin-polarised): from 11 s (bands at 75 k-points) to 20 s (bands at 320 k-points) on 16 vCPUs (AMD EPYC), summing to 79 s.", "BoltzTraP2, band interpolation and Boltzmann transport, 3 runs (8 atoms): from 8 s (22 bands, 75 irreducible k-points) to 11 s (24 bands, 450 irreducible k-points) on 4 vCPUs (AMD EPYC), summing to 28 s.", "Together these used 23 vCPU-minutes."]}}